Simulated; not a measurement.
{"formula": "PbIF", "space_group": "P4/nmm", "property": "spin–orbit splittings at the band edges", "method": {"name": "r²SCAN with spin–orbit coupling", "program": "dft", "known_error": "In our tests on 11 semiconductors with no atom heavier than tellurium, r²SCAN's split-off energies were typically 5% under the measured ones (in Carrier and Wei, arXiv:cond-mat/0403409), while its gaps are usually too narrow, and its spin splittings have had only one test against measurement (Sakano et al., arXiv:1205.3005)."}, "notes": ["The bands, and so the gap, were made self-consistent with spin–orbit coupling, with no atom moved.", "The crystal has an inversion, which with time reversal keeps every level twofold, so no band's spins are split.", "The remaining notes are on the crystal's structure and ground state.", "Without spin–orbit coupling, the gap in r²SCAN+rVV10 of a halide of Tl or Pb is typically about 10% too narrow.", "With spin–orbit coupling a gap in r²SCAN+rVV10 is usually too narrow, so it needn't be nearer the real one than the gap without."], "structure": {"origin_choice": 2, "cell": {"a": 4.21, "c": 8.906}, "sites": [["Pb", "2c", 0.25, 0.25, 0.1607], ["I", "2c", 0.25, 0.25, 0.6654], ["F", "2a", 0.75, 0.25, 0]], "relaxed_in": "r²SCAN+rVV10", "starting_structure": "a measured one from the Crystallography Open Database"}, "values": {"r²SCAN_gap_without_the_coupling_eV": 2.19, "r²SCAN_gap_with_the_coupling_eV": 1.81, "valence_top_at": "Z", "conduction_bottom_at": "Z", "valence_spin_splitting_meV": 0, "valence_spin_splitting_coefficient_α_eV_Å": 0, "conduction_spin_splitting_meV": 0, "conduction_spin_splitting_coefficient_α_eV_Å": 0}, "ground_state": {"method": "r²SCAN+rVV10", "program": "dft", "energy_above_hull_meV_per_atom": 0, "magnetic_order": "none"}, "notes_on_the_results": {"notes": ["Without the coupling, the valence edge at Z has three levels within 662 meV. With it, the second pair of levels there lies 486 meV lower than the first, and the third 1.07 eV lower. The closest fit to one threefold level has a split-off energy of 681 meV. That doesn't count as a value, since levels so far apart may be unrelated, and fit by chance.", "Without the coupling, the conduction edge isn't a threefold level that lies clear of the other bands, so it gets no split-off energy."]}, "run_times": {"this_property": ["r²SCAN single point, 2 runs (6 atoms): 5 s (64 k-points) and 10 s (294 k-points) on 4 vCPUs (AMD EPYC).", "r²SCAN single point with band energies, 2 runs (6 atoms, 64 k-points): 6 s (bands at 11 k-points) and 8 s (bands at 64 k-points) on 4 vCPUs (AMD EPYC).", "r²SCAN+SOC single point with band energies (6 atoms, 64 k-points, with a search for the band edges over many further k-points): 6 s on 16 vCPUs (AMD EPYC).", "Together these used 3.5 vCPU-minutes."]}}